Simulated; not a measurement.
{"formula": "CaLa2RuC4", "space_group": "C2/m", "property": "orbital make-up of the electronic states", "method": {"name": "r²SCAN, with Löwdin's projections of the states", "program": "our DFT code", "known_error": "In our tests on 61 crystals, our DFT code and VASP agreed within 0.05 eV on a centre and 1 point on a share nine times in ten, but another choice of orbitals often changes a share by 10 to 60% of itself, and typically moves a centre by 0.1 eV, or by 0.3 for an early metal's d and 0.7 for a metal's p."}, "notes": ["Our DFT code projects the states on free atoms' orbitals, made orthogonal by Löwdin's method, and our own script averages over energy, so counts and shares are approximate.", "A shell's centre is the mean energy of the middle 80% of its filled states, over all its element's atoms, and its marks are the means around their 10% and 90% points. Its count includes its share of the bonds, so a formally empty shell has one too.", "Energies are from the Fermi level, and states are counted down to −12 eV, or −17 for La 5d and C 2p. A shell may have gaps between its marks, so its centre is a mean and needn't be a level. Weight in a distant band can pull a mark far out, and the centre too.", "Densities of states are of both spins, and are converged to about 5%, except beside narrow peaks and in dips. Those at the Fermi level are averaged over about 0.1 eV, so beside a steep edge they take in its tail.", "The rest of the states lies in shells that aren't named, such as most elements' outer s, or in no orbital, as between the atoms. Most metals' empty p shells aren't projected on, so their neighbours' counts and shares take in part of that weight.", "The empty d shell of Ca is projected on for the shares, and not for the counts.", "The d shells of Ca and La are wide enough to take in part of the neighbours' states, so their weight in the filled states and at the Fermi level can be too high.", "The f shell of La is empty in the free atom, so its count is mixed in from other states, and its weight in the filled states and at the Fermi level depends much on the projection."], "values": {"filled_shells": {"La 5d": {"electrons_per_atom": 1.9, "centre_eV": -2.79, "lower_mark_eV": -7.6, "upper_mark_eV": -0.2}, "La 4f": {"electrons_per_atom": 0.2, "centre_eV": -2.21, "lower_mark_eV": -5.5, "upper_mark_eV": -0.2}, "Ru 4d": {"electrons_per_atom": 7.5, "centre_eV": -1.92, "lower_mark_eV": -5.2, "upper_mark_eV": -1.0}, "C 2p": {"electrons_per_atom": 3.1, "centre_eV": -4.58, "lower_mark_eV": -9.5, "upper_mark_eV": -1.8}}, "states_at_the_fermi_level_per_eV_per_atom": 0.38, "mean_states_per_eV_per_atom_in_ranges_from_the_fermi_level": {"−1.5 to 0 eV": 0.48, "−0.3 to 0 eV": 0.46, "0 to 0.3 eV": 0.39, "0 to 1.5 eV": 0.42}, "shares_at_the_fermi_level_percent": {"La 5d": 42, "C 2p": 22, "Ru 4d": 20, "La 4f": 5, "Ca 3d": 5, "the rest": 6}, "states_at_the_fermi_level_per_eV_per_atom_of_its_element": {"Ca 3d": 0.14, "La 5d": 0.64, "La 4f": 0.083, "Ru 4d": 0.6, "C 2p": 0.17}}, "structure": {"cell": {"a": 16.809, "b": 3.681, "c": 4.418, "beta": 97.4}, "sites": [["Ca", "2a", 0, 0, 0], ["La", "4i", 0.1709, 0, 0.719], ["Ru", "2d", 0, 0.5, 0.5], ["C", "4i", 0.3263, 0, 0.7715], ["C", "4i", 0.3999, 0, 0.6959]], "relaxed_in": "r²SCAN", "starting_structure": "a calculated one from the Open Quantum Materials Database"}, "ground_state": {"method": "r²SCAN", "program": "our DFT code", "energy_above_hull_meV_per_atom": 76, "magnetic_order": "none"}, "notes_on_the_results": {"notes": ["Within 1.5 eV of the Fermi level the density of states, per eV and atom and averaged over about 0.1 eV, is highest (1.11) at −1.40 eV. It stays above half of that from −2.08 to −1.07 eV, which reaches beyond those 1.5 eV. Within 1.5 eV of the Fermi level it is lowest (0.093) at −0.75 eV."]}, "run_times": {"this_property": ["Our DFT code, r²SCAN single point with density of states, 2 runs (8 atoms, 800 k-points, 4,860-point k-mesh for the density of states): 49 to 57 s each on 16 vCPUs (AMD EPYC).", "Of these, the runs added for the analysis of the shells (methods run: r²SCAN) used 15 vCPU-minutes.", "Of these, the runs added for the analysis of the Fermi level (methods run: r²SCAN) used 13 vCPU-minutes.", "A calculation may also rest on runs that weren't added for it."]}}